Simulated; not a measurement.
{"formula": "Sr2CuZn2P3", "space_group": "P6_3/mmc", "property": "orbital make-up of the electronic states", "method": {"name": "r²SCAN, with Löwdin's projections of the states", "program": "our DFT code", "known_error": "In our tests on 61 crystals, our DFT code and VASP agreed within 0.05 eV on a centre and 1 point on a share nine times in ten, but another choice of orbitals often changes a share by 10 to 60% of itself, and typically moves a centre by 0.1 eV, or by 0.3 for an early metal's d and 0.7 for a metal's p."}, "notes": ["Our DFT code projects the states on free atoms' orbitals, made orthogonal by Löwdin's method, and our own script averages over energy, so counts and shares are approximate.", "A shell's centre is the mean energy of the middle 80% of its filled states, over all its element's atoms, and its marks are the means around their 10% and 90% points. Its count includes its share of the bonds, so a formally empty shell has one too.", "In our tests against measurement (in arXiv:1505.05245 and arXiv:2007.11150), r²SCAN put the d states of Zn and Cd 1.6 to 3.2 eV too high.", "Energies are from the valence-band top, and states are counted down to −12 eV, or −17 for Zn 3d and P 3p. A shell may have gaps between its marks, so its centre is a mean and needn't be a level. Weight in a distant band can pull a mark far out, and the centre too.", "The shares of the highest filled and the lowest empty state are means over any states that are degenerate with them. Those within 0.3 eV can differ, since a flatter band nearby can outweigh that state.", "The rest of the states lies in shells that aren't named, such as most elements' outer s, or in no orbital, as between the atoms. Most metals' empty p shells aren't projected on, so their neighbours' counts and shares take in part of that weight.", "The empty d shell of Sr is projected on for the shares, and not for the counts.", "The d shell of Sr is wide enough to take in part of the neighbours' states, so its weight in the filled states can be too high."], "caution": "The crystal's structure or ground state is in some doubt; see the notes after the results.", "structure": {"cell": {"a": 4.092, "c": 22.682}, "sites": [["Sr", "4e", 0, 0, 0.1564], ["Cu", "2c", "1/3", "2/3", 0.25], ["Zn", "4f", "1/3", "2/3", 0.5405], ["P", "2d", "1/3", "2/3", 0.75], ["P", "4f", "1/3", "2/3", 0.0701]], "relaxed_in": "r²SCAN", "starting_structure": "a calculated one, made by putting other elements into a structure from the Materials Project or the Crystallography Open Database and relaxing it with the learned potential PET-OMat"}, "values": {"filled_shells": {"Cu 3d": {"electrons_per_atom": 9.8, "centre_eV": -3.34, "lower_mark_eV": -4.3, "upper_mark_eV": -2.1}, "Zn 3d": {"electrons_per_atom": 10.0, "centre_eV": -7.9, "lower_mark_eV": -8.1, "upper_mark_eV": -7.5}, "P 3p": {"electrons_per_atom": 4.8, "centre_eV": -3.27, "lower_mark_eV": -5.8, "upper_mark_eV": -1.5}}, "shares_within_0.3_eV_of_the_valence_band_top_percent": {"P 3p": 56, "Cu 3d": 26, "Sr 4d": 12, "the rest": 6}, "shares_within_0.3_eV_of_the_conduction_band_bottom_percent": {"Sr 4d": 64, "P 3p": 8, "Cu 3d": 1, "Zn 3d": 1, "the rest": 26}, "shares_of_the_highest_filled_state_percent": {"P 3p": 62, "Cu 3d": 24, "Sr 4d": 9, "the rest": 5}, "shares_of_the_lowest_empty_state_percent": {"Sr 4d": 71, "P 3p": 3, "the rest": 25}}, "ground_state": {"method": "r²SCAN", "program": "our DFT code", "energy_above_hull_meV_per_atom": 0, "magnetic_order": "none"}, "notes_on_the_results": {"notes": ["The remaining notes are on the crystal's structure and ground state.", "In r²SCAN, a gap as narrow as this crystal's is often half the real one, or less."]}, "run_times": {"this_property": ["Our DFT code, r²SCAN single point with density of states, 2 runs (16 atoms, 192 k-points, 768-point k-mesh for the density of states): 19 to 20 s each on 16 vCPUs (AMD EPYC).", "Of these, the runs added for the analysis of the shells (methods run: r²SCAN) used 5.3 vCPU-minutes.", "Of these, the runs added for the analysis of the band edges (methods run: r²SCAN) used 5.1 vCPU-minutes.", "A calculation may also rest on runs that weren't added for it."]}}